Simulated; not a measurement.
{"formula": "URu6P4", "space_group": "P-6m2", "property": "magnetic ground state among collinear orders", "method": {"name": "r²SCAN", "program": "dft", "known_error": "On compounds of Ce, Yb and the actinides in our tests, it told rightly whether a magnet has a net moment or is an antiferromagnet in 29 of 41, and gave moments to 30 of 43 that have no magnetic order. Its competing phases and elements may have used any of our builds. Put on one zero, their energies agreed within 0.13 meV per atom in nine of ten, but about one magnetic run in fifty ended in another state."}, "notes": ["The moments are spins alone, and a site's is that within a sphere whose radius is about 0.4 of its atom's shortest bond.", "A label such as Ru1 counts that element's sites, in the structure's order.", "The values with spin–orbit coupling rest on a further run, with no atom moved and the spins started along c. All the others leave it out. A small change in an actinide's spin doesn't show that the coupling matters little.", "The polarisation is averaged over about 0.1 eV.", "A partly filled 5f shell has several states in r²SCAN, and a calculation can end in one that is up to 0.1 eV per atom above the lowest, with another gap and another ranking of the magnetic orders. In our tests, r²SCAN's volumes for metals with moments on uranium ran from 4% too small to 7% too large.", "The moments on uranium are the spins alone, without the orbital moment, which opposes the spin and is usually as large or larger. The real moments on uranium, and their order, may be quite different, and in many such metals they vanish.", "DFT can miss strong correlation in the 5f bands of uranium, so the real states at the Fermi level may be quite different.", "r²SCAN can give a metal moments that are too large, or that the real one lacks, and can choose the wrong order."], "caution": "Some of these results are doubtful; see the notes after them.", "values": {"magnetic_order": "ferromagnetic", "kind_of_order_is_decided_in_this_method": true, "net_moment_μB_per_formula_unit": 1.88, "magnetisation_T": 0.14, "site_moments_μB": {"U": 1.78, "Ru1": 0.05, "Ru2": -0.08}, "spin_polarisation_at_fermi_level_percent": 35, "with_spin_orbit": {"sizes_of_spin_moments_μB": {"U": 1.57}, "net_spin_moment_μB_per_formula_unit": 1.63}, "without_it_on_the_same_k_points": {"sizes_of_spin_moments_μB": {"U": 1.78}, "net_spin_moment_μB_per_formula_unit": 1.92}, "list_of_orders": [{"order": "parallel spins", "energy_meV_per_magnetic_atom": 0}, {"order": "spins opposed in none of the U–U pairs at 3.74 Å and 2/3 at 6.89 Å", "energy_meV_per_magnetic_atom": 16.5}, {"order": "spins opposed in half of the U–U pairs at 3.74 Å and none at 6.89 Å", "energy_meV_per_magnetic_atom": 28}, {"order": "spins opposed in all of the U–U pairs at 3.74 Å and none at 6.89 Å", "energy_meV_per_magnetic_atom": 54}]}, "structure": {"cell": {"a": 6.885, "c": 3.742}, "sites": [["U", "1a", 0, 0, 0], ["Ru", "3j", 0.533, 0.467, 0], ["Ru", "3k", 0.1974, 0.8026, 0.5], ["P", "1c", "1/3", "2/3", 0], ["P", "3k", 0.8065, 0.1935, 0.5]], "relaxed_in": "r²SCAN", "starting_structure": "a calculated one from the Alexandria database"}, "ground_state": {"method": "r²SCAN", "program": "dft", "energy_above_hull_meV_per_atom": 0}, "notes_on_the_results": {"notes": ["By their coarse meshes of k-points, the list's energies can be several meV off.", "This is the lowest state found from six collinear starts. The list's distances and energies, per U, are from rougher runs with fewer k-points, on the structure relaxed from parallel spins. With the full k-points, and relaxed only where that promised a gain, the best other state lies 16.3 meV per U higher. The list leaves out further states, from +59 up."]}}